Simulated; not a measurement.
{"formula": "Zr5Al", "space_group": "P4/mmm", "property": "orbital make-up of the electronic states", "method": {"name": "r²SCAN, with Löwdin's projections of the states", "program": "our DFT code", "known_error": "In our tests on 61 crystals, our DFT code and VASP agreed within 0.05 eV on a centre and 1 point on a share nine times in ten, but another choice of orbitals often changes a share by 10 to 60% of itself, and typically moves a centre by 0.1 eV, or by 0.3 for an early metal's d and 0.7 for a metal's p."}, "notes": ["Our DFT code projects the states on free atoms' orbitals, made orthogonal by Löwdin's method, and our own script averages over energy, so counts and shares are approximate.", "A shell's centre is the mean energy of the middle 80% of its filled states, over all its element's atoms, and its marks are the means around their 10% and 90% points. Its count includes its share of the bonds, so a formally empty shell has one too.", "Energies are from the Fermi level, and states are counted down to −17 eV. A shell may have gaps between its marks, so its centre is a mean and needn't be a level. Weight in a distant band can pull a mark far out, and the centre too.", "Densities of states are of both spins, and are converged to about 5%, except beside narrow peaks and in dips. Those at the Fermi level are averaged over about 0.1 eV, so beside a steep edge they take in its tail.", "The rest of the states lies in shells that aren't named, such as most elements' outer s, or in no orbital, as between the atoms. Most metals' empty p shells aren't projected on, so their neighbours' counts and shares take in part of that weight."], "caution": "The crystal's structure or ground state is in some doubt; see the notes after the results.", "values": {"filled_shells": {"Zr 4d": {"electrons_per_atom": 3.1, "centre_eV": -1.47, "lower_mark_eV": -2.9, "upper_mark_eV": -0.3}, "Al 3p": {"electrons_per_atom": 2.3, "centre_eV": -2.62, "lower_mark_eV": -5.6, "upper_mark_eV": -0.7}}, "states_at_the_fermi_level_per_eV_per_atom": 1.08, "mean_states_per_eV_per_atom_in_ranges_from_the_fermi_level": {"−1.5 to 0 eV": 1.05, "−0.3 to 0 eV": 1.15, "0 to 0.3 eV": 1.12, "0 to 1.5 eV": 1.16}, "shares_at_the_fermi_level_percent": {"Zr 4d": 82, "Al 3p": 4, "the rest": 14}, "states_at_the_fermi_level_per_eV_per_atom_of_its_element": {"Zr 4d": 1.06, "Al 3p": 0.28}}, "structure": {"cell": {"a": 3.166, "c": 13.19}, "sites": [["Zr", "1a", 0, 0, 0], ["Zr", "2g", 0, 0, 0.3496], ["Zr", "2h", 0.5, 0.5, 0.1732], ["Al", "1d", 0.5, 0.5, 0.5]], "relaxed_in": "r²SCAN", "starting_structure": "a calculated one from the Alexandria database"}, "ground_state": {"method": "r²SCAN", "program": "our DFT code", "energy_above_hull_meV_per_atom": 95, "magnetic_order": "none"}, "notes_on_the_results": {"notes": ["Within 1.5 eV of the Fermi level the density of states, per eV and atom and averaged over about 0.1 eV, is highest (1.43) at +0.90 eV. Within 1.5 eV of the Fermi level it is lowest (0.80) at −0.55 eV.", "The remaining notes are on the crystal's structure and ground state.", "Another structure of this formula, one from Alexandria in space group Cmmm, lies 58 meV per atom below the crystal."]}, "run_times": {"this_property": ["Our DFT code, r²SCAN single point with density of states (6 atoms, 363 k-points, 2,205-point k-mesh for the density of states): 46 s on 4 vCPUs (Intel Xeon)."]}}